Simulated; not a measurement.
{"formula": "Ca2GdO3", "space_group": "P-3m1", "property": "magnetic ground state among collinear orders", "method": {"name": "r²SCAN", "program": "dft", "known_error": "On compounds whose moments are Gd's in our tests, it told rightly whether a magnet has a net moment or is an antiferromagnet in 74 of 88, and gave a net moment to 14 of the 68 antiferromagnets. Its competing phases and elements may have used one too. Put on one zero, their energies agreed within 0.13 meV per atom in nine of ten, but about one magnetic run in fifty ended in another state."}, "notes": ["The moments are spins alone, and a site's is that within a sphere whose radius is about 0.4 of its atom's shortest bond.", "Without a U, r²SCAN can turn an insulating oxide or halide with moments into a metal.", "r²SCAN can choose the wrong magnetic order in a metal."], "caution": "Some of these results are doubtful; see the notes after them.", "structure": {"cell": {"a": 3.387, "c": 8.444}, "sites": [["Ca", "2d", "1/3", "2/3", 0.3371], ["Gd", "1a", 0, 0, 0], ["O", "1b", 0, 0, 0.5], ["O", "2d", "1/3", "2/3", 0.8279]], "relaxed_in": "r²SCAN", "starting_structure": "a calculated one from the Open Quantum Materials Database"}, "values": {"magnetic_order": "antiferromagnetic", "kind_of_order_is_decided_in_this_method": true, "net_moment_μB_per_formula_unit": 0.0, "site_moments_μB": {"Gd": [6.96, -6.96]}, "list_of_orders": [{"order": "the ground state's order (spins opposed in 2/3 of the Gd–Gd pairs at 3.39 Å, 1/3 at 5.87 Å and none at 8.45 Å)", "energy_meV_per_magnetic_atom": -33}, {"order": "spins opposed in 2/3 of the Gd–Gd pairs at 3.39 Å, 2/3 at 5.87 Å and none at 8.45 Å", "energy_meV_per_magnetic_atom": -28}, {"order": "spins opposed in 2/3 of the Gd–Gd pairs at 3.39 Å, 2/3 at 5.87 Å and all at 8.45 Å", "energy_meV_per_magnetic_atom": -28}, {"order": "spins opposed in 1/3 of the Gd–Gd pairs at 3.39 Å, 2/3 at 5.87 Å and none at 8.45 Å", "energy_meV_per_magnetic_atom": -26}, {"order": "parallel spins", "energy_meV_per_magnetic_atom": 0}]}, "ground_state": {"method": "r²SCAN", "program": "dft", "energy_above_hull_meV_per_atom": 73}, "notes_on_the_results": {"notes": ["By their coarse meshes of k-points, the list's energies can be several meV off.", "Spins are opposed in 2/3 of the Gd–Gd pairs at 3.39 Å. The spins form (110) layers 1.7 Å apart, two up and two down.", "This is the lowest state found from six collinear starts. The list's distances and energies, per Gd, are from rougher runs with fewer k-points, on the structure relaxed from parallel spins. With the two compared states relaxed and with the full k-points, this state lies 34 meV per Gd below parallel spins. The list leaves out further states, from +3.2 up.", "By our own fit to the orders' energies, the Gd–Gd pairs at 3.39 Å favour opposed spins, yet this order has 1/3 of them parallel. So a non-collinear order, which this search leaves out, is likely to be lower on the undistorted crystal, although this order's distortion can make up for that.", "In its magnetic order, a distortion shifts atoms by up to 0.01 Å, which is averaged out in the structure that is given."]}}